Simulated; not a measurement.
{"formula": "SrAg4In4", "space_group": "I4/m", "property": "relaxed structure and formation energy", "method": {"name": "r²SCAN", "program": "dft", "known_error": "On alloys and other crystals with few anions or none in our tests, it missed measured formation enthalpies by 0.05 eV per atom and volumes by 1.5% on average. Its competing phases and elements may have used any of our builds. Put on one zero, their energies agreed within 0.13 meV per atom in nine of ten, but about one magnetic run in fifty ended in another state."}, "notes": ["A learned potential took the relaxation's first steps, and DFT finished it. No distortion of lower symmetry was looked for, except any that an order of spins or orbitals brings, so the crystal may be unstable against one.", "The hull is built from a list of measured and predicted phases of these elements, in the same method. Most of those were relaxed by a learned potential and then loosely by DFT, which in a few left the potential's cell as it was.", "In our tests the cohesive energies of 22 transition metals missed by 0.4 eV per atom on average, and a compound carries its elements' errors in proportion.", "The states at the Fermi level are averaged over about 0.1 eV.", "The formation energy is relative to fcc Sr (ferromagnetic in r²SCAN, unlike the real metal; the moments lower that metal by about 8 meV per Sr atom), fcc Ag and tetragonal In.", "Our list of phases has no other structure of this formula, so none was compared."], "values": {"formation_energy_eV_per_atom": -0.132, "energy_above_hull_meV_per_atom": 123, "cohesive_energy_eV_per_atom": 2.67, "band_gap_eV": 0.0, "states_at_fermi_level_per_eV_per_atom": 0.31, "unenhanced_sommerfeld_coefficient_mJ_per_K2_per_mol_of_atoms": 0.74, "density_g_per_cm3": 7.54, "volume_Å3_per_atom": 23.95, "magnetic_order": "none", "dimensions_of_bonding": 3, "is_polar": false, "nearest_neighbours_Å": {"Ag–In": 2.8, "Sr–Ag": 3.26}, "neighbours": {"Sr": "8 Ag at 3.26 Å and 4 In at 3.58 Å", "Ag": "4 In (1 at 2.80, 1 at 2.84 and 2 at 2.92 Å), 2 Ag at 3.01 Å and 2 Sr at 3.26 Å", "In": "4 Ag (1 at 2.80, 1 at 2.84 and 2 at 2.92 Å), 5 In (1 at 3.12 and 4 at 3.32 Å) and 1 Sr at 3.58 Å"}, "lowest_mixture_of_other_formulas": [{"formula": "SrAgIn3", "space_group": "I4mm", "share_of_atoms": 0.444, "formation_energy_eV_per_atom": -0.415, "structure_is_by_analogy": true}, {"formula": "SrAg6In6", "space_group": "Immm", "share_of_atoms": 0.289, "formation_energy_eV_per_atom": -0.208, "structure_is_from": "Alexandria"}, {"formula": "Ag5In", "space_group": "C2/m", "share_of_atoms": 0.267, "formation_energy_eV_per_atom": -0.04, "structure_is_from": "Alexandria"}], "energy_above_that_mixture_meV_per_atom": 123}, "structure": {"cell": {"a": 9.331, "c": 4.952}, "sites": [["Sr", "2a", 0, 0, 0], ["Ag", "8h", 0.2973, 0.3956, 0], ["In", "8h", 0.1037, 0.6311, 0]], "relaxed_in": "r²SCAN", "before_relaxation": {"source": "a calculated one from the Alexandria database", "space_group": "I4/m", "cell": {"a": 9.39, "c": 5.028}, "sites": [["Sr", "2a", 0, 0, 0], ["Ag", "8h", 0.2955, 0.3948, 0], ["In", "8h", 0.0995, 0.6337, 0]]}}, "notes_on_the_results": {"notes": ["No lower state came from starting with parallel spins."]}, "run_times": {"relaxation_and_ground_state": ["The learned potential PET-MAD, first guess at the structure, which DFT may not use (9 atoms): 16 s on 4 vCPUs (AMD EPYC).", "r²SCAN single point, 5 runs (9 atoms): from 7 s (45 k-points, spin-polarised) to 18 s (500 k-points) on 4 vCPUs (Intel Xeon), summing to 61 s.", "r²SCAN relaxation, 2 runs (9 atoms, 4 steps): 6 s (160 k-points) and 7 s (500 k-points) on 16 vCPUs.", "r²SCAN single point with band energies (9 atoms, 256 k-points, bands at 166 k-points): 14 s on 16 vCPUs (Intel Xeon).", "Together these used 12 vCPU-minutes."]}}